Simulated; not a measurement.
{"formula": "ScAl3N4", "space_group": "Cm", "property": "doping limits", "method": {"name": "r²SCAN supercells of the charged native defects, at one k-point, corrected for their size, and set against HSE06's band edges", "program": "VASP 6.6.1, with our DFT code for the band edges and the permittivity, and pydefect 0.10.1 for the correction", "known_error": "Where two crystals' limits differed by 0.75 eV or more, the one with the lower value had reached the higher measured carrier density in 26 of 26 p-type pairs, mostly against three oxides, and 36 of 47 n-type ones, and in wide gaps the limits can be too hopeful by 0.7 eV or more."}, "notes": ["The limits are from vacancies of Sc, Al and N; interstitial Sc, Al and N; the antisites N on Sc, N on Al, Sc on N and Al on N. Of the sites of N, only three were calculated. Net charges are in brackets, with any spin. With its electrons paired, each is taken at its usual charges, or, if it has none, at growing charges of both signs, up to one that is too great for it, and beyond 4 only as far as its ions' full charges lead. Unpaired electrons are tried where one of those states has a level for them. A listed state needn't be the defect's stable one anywhere in the gap, and at a high charge may include carriers that the host traps beside it. The supercell has 72 atoms, and its images lie 9.6 Å apart. There, at one mean-value k-point, away from Γ, VASP relaxed 180 defect structures with PBEsol, and then, with r²SCAN, each defect's best at each charge that it held. A relaxation stops, often at its first step in the second functional, once it is predicted to gain under 4 meV more in the first or 8 meV in the second, and that gain is counted. One that runs out of steps may have up to 50 meV left. The size correction (after Kumagai and Oba) uses a static permittivity of 9.0 to 10.9 by axis.", "A limit is the Fermi level at which the first of these native defects costs nothing, and says nothing of whether a dopant dissolves or is shallow.", "The remaining notes are on the crystal's structure and ground state.", "The gap in r²SCAN is typically 20 to 30% too narrow, by our tests."], "caution": "Some of these results are doubtful; see the notes after them.", "values": {"host_band_gap_eV": 5.03, "p_type_limit_above_valence_band_eV": 0.82, "n_type_limit_below_conduction_band_eV": -0.21, "growth_for_these_limits": "the best for each doping", "are_only_lower_bounds": true}, "structure": {"cell": {"a": 11.564, "b": 3.205, "c": 5.596, "beta": 118.94}, "sites": [["Sc", "2a", 0, 0, 0], ["Al", "2a", 0.2402, 0, 0.8994], ["Al", "2a", 0.4946, 0, 0.4882], ["Al", "2a", 0.7479, 0, 0.4151], ["N", "2a", 0.052, 0, 0.6956], ["N", "2a", 0.3007, 0, 0.2941], ["N", "2a", 0.5628, 0, 0.2479], ["N", "2a", 0.7946, 0, 0.7943]], "relaxed_in": "r²SCAN", "starting_structure": "an ordered model of a disordered alloy, made by putting other elements into a structure from the Materials Project or the Crystallography Open Database and relaxing it with the learned potential PET-OMat"}, "ground_state": {"method": "r²SCAN", "program": "our DFT code", "energy_above_hull_meV_per_atom": 157, "magnetic_order": "none"}, "notes_on_the_results": {"notes": ["Aligned by the mean electrostatic potential, HSE06's valence-band top lies 0.70 eV below r²SCAN's, and its conduction-band bottom 0.05 eV above r²SCAN's, whose gap is 4.28 eV with the supercell's settings. The chemical potentials are bounded by the crystal's competing phases, calculated in our DFT code with r²SCAN at 0 K, and by N₂ at 1000 K and 1 bar, with free energies from CODATA and the NIST-JANAF tables. Any lower form of its own formula is ignored. These energies put the crystal 157 meV per atom above its competing phases of other formulas, so it is taken as level with them, which narrows the chemical potentials' range or fixes them. No growth is in equilibrium with so unstable a crystal. Its own atoms' chemical potentials are on average 0.16 eV higher than those that are used, and one element's may be many times that, which could shift a limit either way.", "p-type limit: 0.82 eV, counted from the valence-band top into the gap. With the Fermi level there, the N vacancy (3+) costs nothing. This is with chemical potentials, counted from the elements at 0 K, of −3.33 eV for Sc, −2.23 eV for Al and −1.03 eV for N, in equilibrium with N₂ gas at 1000 K and 1 bar, solid AlN from the Materials Project and solid ScN from the Materials Project.", "In that growth, with the Fermi level at the valence-band top, the formation energies, in the order in which the donors would pin it, are −2.45 eV for the N vacancy (3+), −2.36 eV for interstitial Al (3+), −1.51 eV for the N vacancy (2+, spin 1/2), −1.65 eV for interstitial Sc (3+), −1.82 eV for Al on N (4+), −2.15 eV for Al on N (5+, spin 1/2), −1.95 eV for Sc on N (5+, spin 1/2), −2.07 eV for Sc on N (6+), −1.71 eV for Al on N (6+), −1.09 eV for Sc on N (4+), 0.08 eV for the N vacancy (+), 0.78 eV for interstitial N (3+), 1.01 eV for Al on N (3+, spin 1/2), 1.27 eV for Sc on N (3+, spin 1/2), 1.05 eV for interstitial Sc (2+, spin 1/2), 1.06 eV for interstitial Al (2+, spin 1/2), 1.10 eV for interstitial N (2+, spin 1/2), 1.85 eV for N on Sc (3+, spin 1/2), 3.32 eV for N on Al (3+, spin 1/2), 2.71 eV for N on Sc (2+), 3.24 eV for Al on N (2+), 3.74 eV for N on Al (2+), 3.80 eV for Sc on N (2+, spin 1), 2.12 eV for interstitial N (+, spin 1), 4.34 eV for N on Sc (+, spin 1/2), 5.36 eV for N on Al (+, spin 1/2), 6.66 eV for Al on N (+, spin 1/2) and 6.98 eV for Sc on N (+, spin 1/2). Where a defect costs more at a greater charge, by these energies it never takes that charge with the Fermi level in the gap. Around the N vacancy (3+), its 4 nearest Al (at first 1.96 Å away) move by 0.5 to 0.8 Å outwards.", "n-type limit: −0.21 eV, counted from the conduction-band bottom into the gap, and so inside the band. Only with the Fermi level there would the N vacancy (2−, spin 1/2) and the Al vacancy (3−) cost nothing. In a gap this wide, the error in that edge leaves it open whether n-type doping is hindered. This is with chemical potentials, counted from the elements at 0 K, of −1.36 eV for Sc, −0.27 eV for Al and −3.00 eV for N, in equilibrium with solid AlN from the Materials Project and solid ScN from the Materials Project.", "In that growth, with the Fermi level at the conduction-band bottom, the formation energies, in the order in which the acceptors would pin it, are 0.42 eV for the N vacancy (2−, spin 1/2), 0.64 eV for the Al vacancy (3−), 0.91 eV for the Sc vacancy (3−), 0.99 eV for the N vacancy (3−), 0.43 eV for the N vacancy (−), 4.93 eV for N on Al (6−), 2.53 eV for interstitial N (3−), 5.24 eV for Al on N (5−, spin 1/2), 4.33 eV for Al on N (4−), 5.51 eV for N on Al (5−, spin 1/2), 3.83 eV for Al on N (3−, spin 1/2), 5.40 eV for N on Al (4−), 2.76 eV for the Sc vacancy (2−, spin 1/2), 2.88 eV for the Al vacancy (2−, spin 1/2), 6.27 eV for N on Sc (4−), 3.25 eV for interstitial N (2−, spin 1/2), 8.63 eV for Sc on N (5−, spin 1/2), 3.54 eV for Al on N (2−), 5.72 eV for N on Al (3−, spin 1/2), 7.93 eV for Sc on N (4−, spin 1), 6.42 eV for N on Sc (3−, spin 1/2), 7.15 eV for Sc on N (3−, spin 1/2), 6.59 eV for Sc on N (2−), 7.64 eV for N on Sc (2−, spin 1), 3.82 eV for interstitial N (−), 7.68 eV for N on Al (2−), 4.49 eV for Al on N (−, spin 1/2), 6.44 eV for Sc on N (−, spin 1/2), 8.61 eV for N on Al (−, spin 1/2) and 9.22 eV for N on Sc (−, spin 1/2). Where a defect costs more at a greater charge, by these energies it never takes that charge with the Fermi level in the gap. Around the N vacancy (2−, spin 1/2), its 2 nearest Al (at first 1.87 Å away) move about 0.05 Å inwards, and its 2 nearest Sc (at first 2.01 Å away) move about 0.2 Å inwards.", "HSE06 often falls short in a gap this wide. DD-RSH-CAM, a hybrid whose exact exchange follows the crystal's screening in r²SCAN, puts the band edges 5.6 eV apart, by our DFT code and without spin–orbit coupling. With its edges in place of HSE06's, the same defects would give a p-type limit of 1.28 eV and an n-type limit of −0.07 eV. In our tests on four oxides and nitrides, published n-type limits lay within about 0.2 eV of DD-RSH-CAM's, and three p-type ones between the two hybrids'.", "N on Sc (4+) and N on Al (4+) are left out, since each doesn't hold that charge here, and takes electrons from the valence band or from distant atoms. N on Sc (6−) and N on Sc (5−) are left out, since each doesn't hold that charge here, and gives electrons to the conduction band or to distant atoms. Whether a defect holds a charge was tested only in PBEsol or r²SCAN, so a state that is left out might be held with the Fermi level between r²SCAN's band edge and HSE06's. The n-type limit lies beyond r²SCAN's own band edge, so such a state could pin the Fermi level sooner.", "A self-trapped electron in the perfect crystal, which isn't counted here, costs nothing with the Fermi level 0.18 eV below the conduction-band bottom, so by this method it pins the Fermi level there first."]}, "run_times": {"this_property": ["Our DFT code, r²SCAN single point (8 atoms, 96 k-points): 5 s on 4 vCPUs (AMD EPYC).", "Our DFT code, HSE06 single point with band energies (8 atoms, 72 k-points, bands at 6 k-points): 33 s on 16 vCPUs (AMD EPYC).", "Our DFT code, r²SCAN single point with band energies (8 atoms, 225 k-points, bands at 4 k-points): 9 s on 4 vCPUs (AMD EPYC).", "Our DFT code, r²SCAN DFPT Γ-point phonons, permittivity and Born charges with their ground state (8 atoms, 96 k-points, further k-points of its own for the field's response): 12 s on 16 vCPUs (AMD EPYC).", "pydefect, finite-size charge corrections, 244 runs: 2 to 5 s each on 4 vCPUs, summing to 9.3 min.", "Our DFT code, r²SCAN DFPT permittivity and Born charges with their ground state (8 atoms, 96 k-points, further k-points of its own for the field's response): 5 s on 16 vCPUs (AMD EPYC).", "Our DFT code, RPA@r²SCAN dielectric matrix at one q-point with its ground state (8 atoms, 6 k-points, 815 empty bands, 150 eV screening cutoff): 10 s on 4 vCPUs (AMD EPYC).", "Our DFT code, DD-RSH-CAM single point (8 atoms, 72 k-points): 18 s on 16 vCPUs (AMD EPYC).", "Our DFT code, DD-RSH-CAM's screened stand-in single point with band energies (8 atoms, 72 k-points, bands at 6 k-points): 22 s on 16 vCPUs (Intel Xeon).", "Its runs, timed or not, include those on the perfect crystal, and any on an element, but not those behind its hull of competing phases."]}}